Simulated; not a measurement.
{"formula": "CaFe2Si2", "space_group": "I4/mmm", "property": "core-level binding energy in X-ray photoemission", "of": {"line": "Ca 2p3/2"}, "method": {"name": "HSE06 without the valence electrons' spin–orbit coupling, with a core electron lifted to the Fermi level on one atom in a supercell of 60 atoms, and the valence electrons relaxed (ΔSCF)", "program": "dft", "known_error": "In our tests without moments, this calculation in HSE06 missed 25 measured lines of B to Ti by 0.45 eV on average, mostly on the low side."}, "notes": ["The spins were started in the crystal's antiferromagnetic order.", "The energies are the calculation's own, with no measured line to set their scale. In the supercell, the DFT code's search for a lower state of the electrons was off. Satellites, vibrations and surfaces are left out.", "The remaining notes are on the crystal's structure and ground state.", "r²SCAN puts the magnetic metals Cr, Fe and Co too low in energy beside many of their compounds, so one that has been made can seem unstable, most of all where that element is among its competing phases.", "r²SCAN can give a metal moments that are too large, or that the real one lacks, and can choose the wrong order."], "caution": "The crystal's structure or ground state is in some doubt; see the notes after the results.", "values": {"binding_energy_from_the_fermi_level_eV": 344.13, "counted_from": "the Fermi level"}, "structure": {"cell": {"a": 3.896, "c": 10.415}, "sites": [["Ca", "2a", 0, 0, 0], ["Fe", "4d", 0, 0.5, 0.25], ["Si", "4e", 0, 0, 0.3796]], "relaxed_in": "r²SCAN", "starting_structure": "a calculated one from the Materials Project"}, "ground_state": {"method": "r²SCAN", "program": "dft", "energy_above_hull_meV_per_atom": 33, "magnetic_order": "antiferromagnetic"}, "notes_on_the_results": {"notes": ["The same calculation in plain r²SCAN gives 346.72 eV. Part of that difference is the core's own, and alike in all of the element's crystals.", "The remaining notes are on the crystal's structure and ground state.", "In its magnetic order, a distortion strains the crystal by up to 1.4% and shifts atoms by up to 0.08 Å, which is averaged out in the structure that is given."]}, "run_times": {"this_property": ["HSE06 single point (10 atoms, 180 k-points, spin-polarised): 62 s on 16 vCPUs (AMD EPYC).", "HSE06 ΔSCF core-level binding energy from a ground state and a core-hole run (60 atoms, 30 k-points, spin-polarised): 4.0 h on 32 vCPUs (Intel Xeon).", "r²SCAN single point (10 atoms, 180 k-points, spin-polarised): 17 s on 4 vCPUs (AMD EPYC).", "r²SCAN ΔSCF core-level binding energy from a ground state and a core-hole run (60 atoms, 30 k-points, spin-polarised): 5.0 min on 16 vCPUs (AMD EPYC).", "Together these used 129 vCPU-hours."]}}